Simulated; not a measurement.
{"formula": "Zr3GaC2", "space_group": "P6_3/mmc", "property": "electric field gradients and quadrupole couplings", "method": {"name": "r²SCAN", "program": "dft", "known_error": "In our tests on 74 crystals, 83 quadrupole couplings of various elements lay typically 10% from the measured ones, and within 25% four times in five, though small ones can be far off."}, "notes": ["The gradients are for atoms at rest. Vzz is the tensor's principal value of largest size. A coupling is the size of eQVzz/h, for the isotope's tabulated quadrupole moment Q (Stone, IAEA, INDC(NDS)-0833, 2021). A site's number counts its element's sites in the structure's order."], "caution": "Some of these results are doubtful; see the notes after them.", "structure": {"cell": {"a": 3.345, "c": 19.485}, "sites": [["Zr", "2a", 0, 0, 0], ["Zr", "4f", "1/3", "2/3", 0.1333], ["Ga", "2b", 0, 0, 0.25], ["C", "4f", "1/3", "2/3", 0.5726]], "relaxed_in": "r²SCAN", "starting_structure": "a calculated one, made by putting other elements into a structure from the Materials Project or the Crystallography Open Database and relaxing it with the learned potential PET-OMat"}, "values": {"sites": {"Zr1": {"Vzz_1e21_V_per_m2": -0.82, "asymmetry": 0.0, "isotope": "91Zr", "quadrupole_coupling_size_MHz": 3.49, "highest_NQR_line_MHz": 1.05}, "Zr2": {"Vzz_1e21_V_per_m2": 3.9, "asymmetry": 0.0, "isotope": "91Zr", "quadrupole_coupling_size_MHz": 16.6, "highest_NQR_line_MHz": 4.98}, "Ga": {"Vzz_1e21_V_per_m2": -16.9, "asymmetry": 0.0, "Vzz_axis": "along c", "isotope": "69Ga", "quadrupole_coupling_size_MHz": 69.8, "highest_NQR_line_MHz": 34.9}, "C": {"Vzz_1e21_V_per_m2": 0.42, "asymmetry": 0.0}}}, "ground_state": {"method": "r²SCAN", "program": "dft", "energy_above_hull_meV_per_atom": 0, "magnetic_order": "none"}, "notes_on_the_results": {"notes": ["By Löwdin's projections, Ga's p orbital along the axis of Vzz holds 1.07 electrons, and the two across it 0.63 each on average. These counts move charge from anions to cations, so they compare only between sites with like neighbours, and to about 0.03 electron. In our tests such counts followed large changes of a gradient, but not always those of about 10%.", "At Zr1, Zr2 and C, a coarser mesh of k-points may change the gradient by up to a quarter, or by 0.04 × 10²¹ V/m² where it is small."]}, "run_times": {"this_property": ["r²SCAN single point with electric field gradients (12 atoms, 1,444 k-points): 7 s on 16 vCPUs (AMD EPYC).", "r²SCAN single point with electric field gradients (12 atoms, 675 k-points): 11 s on 4 vCPUs (AMD EPYC).", "r²SCAN single point (12 atoms, 675 k-points): 11 s on 4 vCPUs (AMD EPYC).", "Together these used 3.3 vCPU-minutes."]}}